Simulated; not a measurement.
{"formula": "Mg5Ir3", "space_group": "Cmmm", "property": "relaxed structure and formation energy", "method": {"name": "r²SCAN", "program": "our DFT code", "known_error": "On alloys and other crystals with few anions or none in our tests, it missed measured formation enthalpies by 0.05 eV per atom and volumes by 1.5% on average. Its competing phases and elements may have used any of our builds. Put on one zero, their energies agreed within 0.13 meV per atom in nine of ten, but about one magnetic run in fifty ended in another state."}, "notes": ["A learned potential took the relaxation's first steps, and DFT finished it. No distortion of lower symmetry was looked for, except any that an order of spins or orbitals brings, so the crystal may be unstable against one.", "The values with spin–orbit coupling rest on a further run, with no atom moved. All the others leave it out. In our tests on six compounds, our DFT code and VASP differed by 0.01 eV per atom on average in the coupling's effect on the formation energy.", "The hull is built from a list of measured and predicted phases of these elements, in the same method. Most of those were relaxed by a learned potential and then loosely by DFT, which in a few left the potential's cell as it was.", "In our tests the cohesive energies of 22 transition metals missed by 0.4 eV per atom on average, and a compound carries its elements' errors in proportion.", "The states at the Fermi level are averaged over about 0.1 eV.", "A label such as Mg1 counts that element's sites, in the structure's order.", "The formation energy is relative to hcp Mg and fcc Ir.", "Our list of phases has no other structure of this formula, so none was compared."], "structure": {"cell": {"a": 6.372, "b": 8.843, "c": 4.434}, "sites": [["Mg", "2a", 0, 0, 0], ["Mg", "4e", 0.25, 0.25, 0], ["Mg", "4h", 0.273, 0, 0.5], ["Ir", "2b", 0.5, 0, 0], ["Ir", "4j", 0, 0.2391, 0.5]], "relaxed_in": "r²SCAN", "before_relaxation": {"source": "a calculated one from the Alexandria database", "space_group": "Cmmm", "cell": {"a": 6.408, "b": 8.943, "c": 4.478}, "sites": [["Mg", "2a", 0, 0, 0], ["Mg", "4e", 0.25, 0.25, 0], ["Mg", "4h", 0.2721, 0, 0.5], ["Ir", "2b", 0.5, 0, 0], ["Ir", "4j", 0, 0.2388, 0.5]]}}, "values": {"formation_energy_eV_per_atom": -0.305, "energy_above_hull_meV_per_atom": 70, "cohesive_energy_eV_per_atom": 4.05, "band_gap_eV": 0.0, "states_at_fermi_level_per_eV_per_atom": 0.25, "unenhanced_sommerfeld_coefficient_mJ_per_K2_per_mol_of_atoms": 0.6, "density_g_per_cm3": 9.28, "volume_Å3_per_atom": 15.62, "magnetic_order": "none", "formation_energy_with_spin_orbit_eV_per_atom": -0.281, "band_gap_with_spin_orbit_eV": 0.0, "states_at_fermi_level_with_spin_orbit_per_eV_per_atom": 0.27, "dimensions_of_bonding": 3, "is_polar": false, "nearest_neighbours_Å": {"Mg–Ir": 2.65, "Mg–Mg": 2.72}, "neighbours": {"Mg1": "8 Mg (4 at 2.72 and 4 at 2.82 Å) and 6 Ir (4 at 3.06 and 2 at 3.19 Å)", "Mg2": "8 Mg (2 at 2.72, 4 at 3.13 and 2 at 3.19 Å) and 6 Ir (2 at 2.72 and 4 at 2.73 Å)", "Mg3": "6 Ir (2 at 2.65, 2 at 2.72 and 2 at 2.74 Å) and 7 Mg (2 at 2.82, 1 at 2.89 and 4 at 3.13 Å)", "Ir1": "10 Mg (4 at 2.65, 4 at 2.72 and 2 at 3.19 Å) and 4 Ir at 3.20 Å", "Ir2": "10 Mg at 2.72 to 3.06 Å and 4 Ir (2 at 3.19 and 2 at 3.20 Å)"}, "lowest_mixture_of_other_formulas": [{"formula": "Mg3Ir", "space_group": "P6_3cm", "share_of_atoms": 0.5, "formation_energy_eV_per_atom": -0.35, "structure_is_from": "the Materials Project"}, {"formula": "MgIr", "space_group": "Cmce", "share_of_atoms": 0.5, "formation_energy_eV_per_atom": -0.401, "structure_is_from": "the Materials Project"}], "energy_above_that_mixture_meV_per_atom": 70}, "notes_on_the_results": {"notes": ["No lower state came from starting with parallel spins."]}, "run_times": {"relaxation_and_ground_state": ["The learned potential PET-MAD, first guess at the structure, which DFT may not use (8 atoms): 16 s on 4 vCPUs (AMD EPYC).", "Our DFT code, r²SCAN single point, 5 runs (8 atoms): from 5 s (240 k-points, light settings) to 14 s (240 k-points, spin-polarised, light settings) on 4 vCPUs, summing to 51 s.", "Our DFT code, r²SCAN relaxation (8 atoms, 288 k-points, 6 steps): 9 s on 16 vCPUs (AMD EPYC).", "Our DFT code, r²SCAN single point with band energies (8 atoms, 360 k-points, bands at 283 k-points): 10 s on 16 vCPUs (AMD EPYC).", "Our DFT code, r²SCAN single point with density of states (8 atoms, 216 k-points, 1,728-point k-mesh for the density of states): 7 s on 16 vCPUs (AMD EPYC).", "Our DFT code, r²SCAN+SOC single point with density of states (8 atoms, 216 k-points, 1,728-point k-mesh for the density of states): 22 s on 16 vCPUs (AMD EPYC).", "Together these used 17 vCPU-minutes."]}}